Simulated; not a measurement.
{"formula": "InP", "space_group": "F-43m", "property": "relaxed structure and ground state", "method": {"name": "PBE0", "program": "dft", "in_general": "The crystal is relaxed with density functional theory in a plane-wave PAW code, using PBE0, a hybrid functional with a quarter of exact exchange, with spin. DFT starts from a learned potential's guess (PET-MAD or PET-OMat) where that lies near the starting structure, and from the starting structure too where the guess goes far. A few collinear magnetic orders are tried wherever a moment survives, and the relaxation keeps the starting symmetry unless such an order lowers it. All this is at 0 K, for perfectly ordered crystals, without zero-point energy, spin–orbit coupling, a Hubbard U or long-range dispersion forces. Here r²SCAN relaxes each crystal first and searches its magnetic orders. PBE0 then relaxes it again on a coarser k-mesh, and its energy is corrected to the usual mesh by the change that r²SCAN shows between the two. In HSE06, where we tested it, that leaves an error of about 2 meV per atom in an insulator, and up to 20 in a metal. Where both functionals give a crystal no moments and a gap of over 0.15 eV, and r²SCAN shows that the coarser mesh displaces its structure, that is corrected in the same way.", "caveats": ["PBE0 is meant for wide gaps. In our tests, those that it put under 5 eV were 0.5 eV too wide on average, though ZnO's and AgCl's were a little too narrow."]}, "structure": {"cell": {"a": 5.896}, "sites": [["In", "4a", 0, 0, 0], ["P", "4c", 0.25, 0.25, 0.25]], "relaxed_in": "PBE0", "starting_structure": "a measured one from the Crystallography Open Database", "before_relaxation": {"space_group": "F-43m", "cell": {"a": 5.869}, "sites": [["In", "4a", 0, 0, 0], ["P", "4c", 0.25, 0.25, 0.25]]}}, "values": {"volume_Å3_per_atom": 25.62, "density_g_per_cm3": 4.72, "formation_energy_eV_per_atom": -0.36, "band_gap_eV": 1.98, "least_direct_gap_eV": 1.98, "magnetic_order": "none"}, "measured": ["Measured at an unlisted temperature: a = 5.869 Å (Wyckoff, Crystal Structures, volume 1, 1963; COD 9008852). The relaxed volume is 1.4% larger."], "notes_on_the_results": {"notes": ["Relaxed InP: space group F-43m, 2 atoms in the primitive cell, 25.62 Å³ per atom, 4.72 g/cm³", "Neighbours: In has 4 P at 2.55 Å [InP₄ tetrahedron]. P has 4 In at 2.55 Å.", "Formation energy: −0.360 eV per atom, from tetragonal In (space group I4/mmm) and black P (space group Cmce; measured enthalpies usually start from red P or else from white P, which lies higher).", "Magnetism: no moments.", "r²SCAN had relaxed the crystal to 25.76 Å³ per atom.", "Band gap (PBE0): 1.98 eV, direct, at Γ. On this structure r²SCAN's gap is 1.06 eV, and direct. PBE0 is meant for wide gaps. In our tests, those that it put under 5 eV were 0.5 eV too wide on average, though ZnO's and AgCl's were a little too narrow."]}, "run_times": {"this_calculation": ["r²SCAN single point, 4 runs (2 atoms): from 1 s (5×5×5 k-mesh) to 2 s (1,024 k-points) on 4 vCPUs (Intel Xeon), summing to 7 s.", "r²SCAN relaxation (2 atoms, 6×6×6 k-mesh, 4 steps): 3 s on 4 vCPUs (Intel Xeon).", "PBE0 relaxation (2 atoms, 5×5×5 k-mesh, 4 steps): 15 s on 16 vCPUs (Intel Xeon).", "r²SCAN single point with band energies, 2 runs (2 atoms, 6×6×6 k-mesh): 1 s (bands at 8 k-points) and 2 s (bands at 45 k-points) on 4 vCPUs (Intel Xeon).", "PBE0 single point with band energies (2 atoms, 7×7×7 k-mesh, bands at 2 k-points): 8 s on 16 vCPUs (Intel Xeon).", "Together these used 7.0 vCPU-minutes."]}}